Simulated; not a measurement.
{"formula": "ThC", "space_group": "Fm-3m", "property": "relaxed structure and ground state", "method": {"name": "r²SCAN", "program": "VASP 6.6.1", "in_general": "The crystal is relaxed with density functional theory in VASP, a plane-wave PAW code, using r²SCAN, a meta-GGA functional, with spin. DFT starts from a learned potential's guess (PET-MAD or PET-OMat) where that lies near the starting structure, and from the starting structure too where the guess goes far. A few collinear magnetic orders are tried wherever a moment survives, and the relaxation keeps the starting symmetry unless such an order lowers it. All this is at 0 K, for perfectly ordered crystals, without zero-point energy, spin–orbit coupling, a Hubbard U or long-range dispersion forces. VASP gives the energies, forces and stresses, and our own optimiser moves the atoms and the cell, with the stress corrected for the finite cutoff."}, "notes": ["Thorium has no stable isotope, so this crystal is radioactive."], "structure": {"cell": {"a": 5.366}, "sites": [["Th", "4a", 0, 0, 0], ["C", "4b", 0.5, 0.5, 0.5]], "relaxed_in": "r²SCAN", "starting_structure": "a calculated one from the Materials Project", "before_relaxation": {"space_group": "Fm-3m", "cell": {"a": 5.363}, "sites": [["Th", "4a", 0, 0, 0], ["C", "4b", 0.5, 0.5, 0.5]]}}, "values": {"volume_Å3_per_atom": 19.31, "density_g_per_cm3": 10.49, "formation_energy_eV_per_atom": -0.415, "cohesive_energy_eV_per_atom": 7.18, "band_gap_eV": 0.0, "magnetic_order": "none"}, "notes_on_the_results": {"notes": ["Relaxed ThC: space group Fm-3m, 2 atoms in the primitive cell, 19.31 Å³ per atom, 10.49 g/cm³", "Neighbours: Th has 6 C at 2.68 Å and 12 Th at 3.79 Å [ThC₆ octahedron]. C has 6 Th at 2.68 Å.", "Formation energy: −0.415 eV per atom, from fcc Th (space group Fm-3m) and graphite (space group P6_3/mmc).", "Cohesive energy: 7.18 eV per atom, from free atoms. The elements' own are Th 5.92, C 7.61. These all leave out spin–orbit coupling, which usually lowers a free atom's energy more than a bound one's, and so would probably lower the crystal's cohesive energy. Th's measured enthalpy of sublimation is 6.2 eV (the OECD NEA's Chemical Thermodynamics). The method's error in an element's own can carry over to a compound's.", "Magnetism: no moments. No lower state came from starting with parallel spins.", "Band gap (r²SCAN): none, so it is a metal. The density of states at the Fermi level, averaged over about 0.1 eV, is 0.40 per eV per atom."]}, "run_times": {"this_calculation": ["VASP, r²SCAN single point, 3 runs (2 atoms, light settings): from 19 s (5×5×5 k-mesh, spin-polarised) to 40 s (1,024 k-points, spin-polarised) on 4 vCPUs (AMD EPYC), summing to 79 s.", "The learned potential PET-OMat, finite-difference Hessian to precondition DFT's relaxation, 2 runs (2 atoms): 9 to 11 s each on 4 vCPUs (AMD EPYC).", "VASP, r²SCAN relaxation, 2 runs (2 atoms): 64 s (11×11×11 k-mesh, 3 steps) and 71 s (14×14×14 k-mesh, 2 steps) on 4 vCPUs (AMD EPYC).", "VASP, r²SCAN single point with band energies (2 atoms, 11×11×11 k-mesh, bands at 108 k-points): 45 s on 4 vCPUs (AMD EPYC).", "Together these used 19 vCPU-minutes."]}}